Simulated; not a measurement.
{"property": "XPS core-level shifts at a defect", "host": "wurtzite ZnO", "formula": "ZnO", "space_group": "P6_3mc", "defect": "Cu on a site of Zn next to In on a site of Zn", "symbol": "Cu_Zn–In_Zn(0)", "charge": 0, "series": ["Core-level shifts of In in wurtzite ZnO", "Core-level shifts of the host's atoms around a guest on a site of Zn next to In on a site of Zn in wurtzite ZnO"], "method": "Every value is calculated by DFT, and not measured, in the plane-wave PAW program VASP 6.6.1. The cell has 140 sites, on a lattice from r²SCAN in our DFT code, with one mean-value k-point, a cutoff of 410 eV, a finer grid for the density than usual and the PAW files Cu, In_d, O and Zn. The start is the lowest state of this charge in an earlier search of many sites, shapes and spins, in r²SCAN and HSE06. Its relaxation is in the meta-GGA r²SCAN, as a closed shell. That state's bonds, charges and core levels are used to choose at most three atoms, within 5.5 Å of the defect. On that structure, r²SCAN, the screened hybrid HSE06 and the GGA PBEsol give each one's binding energy as the difference of two total energies (ΔSCF), without and with a whole core hole. Its electron leaves the cell, the valence electrons relax, and the atoms and the other core electrons are held. The hole has no spin, and there is no spin–orbit coupling. Such an energy holds a constant of the PAW file, so only its shift is given, from a reference in the same supercell. Our own code aligns each cell with the perfect one by its far atoms' core levels, and takes out the potential of a charged defect's images, as Kumagai and Oba's point charges (Phys. Rev. B 89, 195205) in the crystal's calculated static permittivity. Bader charges are from critic2, with the smooth valence density summed in the whole density's basins, so they can differ from all-electron ones. The warm-ups start from neutral atoms' density, which in a charged cell draws a harmless warning from VASP's mixer (BRMIX).", "definitions": "A positive shift is to a higher binding energy. It's that between two peaks of one sample, with one Fermi level, in the limit of few defects. A defect that moves the Fermi level also moves all the peaks together, which isn't counted. A charged defect's own potential is counted, with no screening by free carriers or by a nearby defect of the other sign. The initial-state part is from the Kohn–Sham core level in the ground state, and the screening part is the rest, which is negative where the electrons screen the hole better than at the reference. The final state is the one that an SCF with a closed shell reached, and there are no satellites, widths or intensities. Few atoms lie beside a dilute defect, so a shift doesn't show that its peak could be seen. A small v is a vacancy.", "lab_check": "This method missed its lab check, whose mark was a mean miss of 25%. On 36 shifts of a host's atom with one or two known bonds changed, r²SCAN's mean miss was 0.63 eV, or 56% of the measured shifts' mean size (59% in HSE06 and 52% in PBEsol). Of the 34 that were measured at 0.3 eV or more, it gave 33 the right sign and 1 almost no shift, but it gave the smaller shift of Si–H in silicon the wrong sign. All are lines of O, C, Si, Ge or As, so no metal's line was checked, and none was measured at a lone defect in a bulk crystal. They are of the same bond at a surface, at an interface or in a film, where its strain, screening and charge differ. Our shift was too large in 13 of the 14 where our defect was charged (mostly O–H), and too small in 15 of the 22 where it was neutral. On 6 shifts between two forms of a guest, mostly in heavily doped or implanted samples, r²SCAN's mean miss was 2.55 eV (89%), with every sign right. Most of that miss is from two shifts in SiO₂ between forms of opposite charge, which it made about 2.5 times too large.", "known_error": "In our tests in r²SCAN, a cell about twice as large moved 35 shifts at 16 charged defects by a mean 0.02 eV (1.5% of their mean size) and at most 0.08, and 12 shifts at 6 neutral ones by a mean 0.04 eV (6%) and at most 0.15, at a deep defect in silicon. A cutoff of 600 eV with harder PAW files for the light elements moved 20 shifts by a mean 0.01 eV (0.7%). Like atoms' core levels in the perfect cells differ by up to 0.04 eV, and mostly by under 0.01, so a shift of under 0.1 eV means little. Searching 61 defects again, with three times the random moves, found a lower state at 7 of their 183 stable charges (4%).", "notes": ["Cu's own line isn't given, as no lone form of Cu was calculated as its reference."], "lines": [{"line": "In 3d", "atom": "In2", "which": "the defect's own In", "neighbours_in_r²SCAN": "4 O at 2.03 to 2.12 Å", "Bader_charge_in_r²SCAN_e": 1.8, "against": "the line of In_Zn(+1) in the same crystal", "shift_eV": {"r²SCAN": -0.66, "HSE06": -0.66, "PBEsol": -0.61}, "agreement_between_methods": "The three methods agree on the sign. They span 0.05 eV, or 8% of their mean size.", "parts_in_r²SCAN_eV": {"initial_state": -0.57, "screening": -0.09}, "alignment_and_images_included_in_r²SCAN_eV": -0.34, "reference_sites_in_r²SCAN": [{"neighbours": "4 O at 2.06 to 2.07 Å", "Bader_charge_e": 1.8}]}, {"line": "O 1s", "atom": "O5", "which": "the O whose bonds the defect changes most, or one of several such, which is on or near a site of its own, 2.0 Å from the nearest part of the defect", "neighbours_in_r²SCAN": "2 Zn at 1.96 Å, 1 In at 2.03 Å and 1 Cu at 2.24 Å", "Bader_charge_in_r²SCAN_e": -1.24, "against": "the line of O in the perfect crystal", "shift_eV": {"r²SCAN": -0.18, "HSE06": -0.2, "PBEsol": -0.16}, "agreement_between_methods": "The three methods agree on the sign. They span 0.04 eV, or 22% of their mean size.", "parts_in_r²SCAN_eV": {"initial_state": 0.01, "screening": -0.19}, "alignment_and_images_included_in_r²SCAN_eV": 0.15, "reference_sites_in_r²SCAN": [{"neighbours": "4 Zn at 1.97 to 1.98 Å", "Bader_charge_e": -1.27}]}, {"line": "O 1s", "atom": "O6", "which": "of the O at and around the defect, the one with the largest initial-state shift, which is on or near a site of its own, 2.1 Å from the nearest part of the defect", "neighbours_in_r²SCAN": "3 Zn at 1.99 to 2.03 Å and 1 In at 2.07 Å", "Bader_charge_in_r²SCAN_e": -1.27, "against": "the line of O in the perfect crystal", "shift_eV": {"r²SCAN": 0.29, "HSE06": 0.37, "PBEsol": 0.25}, "agreement_between_methods": "The three methods agree on the sign. They span 0.12 eV, or 40% of their mean size.", "parts_in_r²SCAN_eV": {"initial_state": 0.4, "screening": -0.11}, "alignment_and_images_included_in_r²SCAN_eV": 0.15, "reference_sites_in_r²SCAN": [{"neighbours": "4 Zn at 1.97 to 1.98 Å", "Bader_charge_e": -1.27}]}], "structure_in_r²SCAN": {"shape": "One Cu lies 0.50 Å from a 4-fold site of Zn, with 4 O at 1.91 to 2.35 Å. One In lies on a 4-fold site of Zn, with 4 O at 2.03 to 2.12 Å. Those two atoms are 3.50 Å apart.", "largest_force_eV_per_Å": 0.04, "triplet_above_the_closed_shell_at_this_structure_and_k_point_eV": 1.03, "nearest_and_most_shifted_atoms": {"columns": "atom, x, y and z (Å from the defect's middle), Bader charge (e), and initial-state shift (eV; In 3d, O 1s and Zn 2p) from its own site in the perfect crystal, or for one of the defect's own atoms from its reference", "rows": ["Cu1 0.002 -1.129 -1.338 +0.73 –", "In2 -0.001 1.129 1.338 +1.80 -0.57", "O3 1.790 -1.655 -1.743 -1.24 -0.17", "O4 -1.788 -1.652 -1.745 -1.24 -0.16", "O5 -0.003 -0.845 0.885 -1.24 +0.01", "O6 1.713 2.174 0.850 -1.27 +0.40", "O7 -1.715 2.175 0.850 -1.27 +0.40", "O8 -0.003 1.188 3.460 -1.28 +0.36", "O9 -0.001 1.206 -1.603 -1.27 -0.34", "Zn10 1.614 -3.493 -1.095 +1.27 -0.07", "Zn11 -1.618 -3.492 -1.098 +1.27 -0.07", "Zn12 1.614 -1.597 -3.699 +1.27 -0.09", "Zn13 -1.615 -1.593 -3.702 +1.27 -0.08", "O14 0.000 -0.664 -4.349 -1.27 -0.07", "Zn15 -1.653 2.132 -1.178 +1.26 +0.02", "Zn16 1.651 2.134 -1.180 +1.26 +0.02", "Zn17 3.312 1.185 1.518 +1.27 +0.15", "Zn18 1.649 4.052 1.514 +1.27 +0.15"]}, "references": {"In_Zn(+1)": "One In lies on a 4-fold site of Zn, with 4 O at 2.06 to 2.07 Å."}, "primitive_cell_Å": ["3.2354 0.0000 0.0000", "-1.6177 2.8020 0.0000", "0.0000 0.0000 5.2115"], "supercell_matrix": [[2, 4, -1], [1, -3, -1], [-4, -3, -1]], "nearest_image_Å": 12.4}, "run_times": ["r²SCAN relaxation in VASP, with core levels and a triplet's single point, 2 runs (140 atoms): 555 to 3,007 s each on 16 vCPUs (AMD EPYC).", "r²SCAN relaxation of the perfect cell in VASP, with core levels (140 atoms): 606 s on 16 vCPUs (AMD EPYC).", "r²SCAN single point in VASP, and its Bader charges in critic2, 3 runs (140 atoms): 505 to 1,225 s each on 16 vCPUs (AMD EPYC, Intel Xeon).", "r²SCAN single points without a core hole and with each, in VASP, from a semilocal warm-up, 3 runs (140 atoms): 648 to 2,754 s each on 16 vCPUs (AMD EPYC).", "HSE06 single point without a core hole, in VASP, from a semilocal warm-up, 3 runs (140 atoms): 999 to 1,768 s each on 16 vCPUs (AMD EPYC, Intel Xeon).", "HSE06 single point with a core hole, in VASP, from a semilocal warm-up, 5 runs (140 atoms): 1,855 to 2,930 s each on 16 vCPUs (AMD EPYC, Intel Xeon).", "PBEsol single points without a core hole and with each, in VASP, from a semilocal warm-up, 3 runs (140 atoms): 512 to 937 s each on 16 vCPUs (AMD EPYC).", "PBEsol single point without a core hole, in VASP, from a semilocal warm-up (140 atoms): 241 s on 16 vCPUs (AMD EPYC)."]}